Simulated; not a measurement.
{"formula": "TlBi2Br7", "space_group": "P-1", "property": "orbital make-up of the electronic states", "method": {"name": "r²SCAN+rVV10, with Löwdin's projections of the states", "program": "our DFT code", "known_error": "In our tests on 61 crystals, our DFT code and VASP agreed within 0.05 eV on a centre and 1 point on a share nine times in ten, but another choice of orbitals often changes a share by 10 to 60% of itself, and typically moves a centre by 0.1 eV, or by 0.3 for an early metal's d and 0.7 for a metal's p."}, "notes": ["Our DFT code projects the states on free atoms' orbitals, made orthogonal by Löwdin's method, and our own script averages over energy, so counts and shares are approximate.", "A shell's centre is the mean energy of the middle 80% of its filled states, over all its element's atoms, and its marks are the means around their 10% and 90% points. Its count includes its share of the bonds, so a formally empty shell has one too.", "Energies are from the valence-band top, and states are counted down to −17 eV. A shell may have gaps between its marks, so its centre is a mean and needn't be a level. Weight in a distant band can pull a mark far out, and the centre too.", "The shares of the highest filled and the lowest empty state are means over any states that are degenerate with them. Those within 0.3 eV can differ, since a flatter band nearby can outweigh that state.", "The rest of the states lies in shells that aren't named, such as most elements' outer s, or in no orbital, as between the atoms.", "These states are calculated without spin–orbit coupling, which would split Bi 6p, Br 4p and Tl 6p.", "The remaining notes are on the crystal's structure and ground state.", "Without spin–orbit coupling, the gap in r²SCAN+rVV10 of a compound of Pb, Bi or Po can be far wider than the real one, as it is in PbTe and Bi₂Te₃.", "With spin–orbit coupling a gap in r²SCAN+rVV10 is usually too narrow, so it needn't be nearer the real one than the gap without."], "caution": "The crystal's structure or ground state is in some doubt; see the notes after the results.", "values": {"filled_shells": {"Tl 6s": {"electrons_per_atom": 2.0, "centre_eV": -3.22, "lower_mark_eV": -4.3, "upper_mark_eV": -0.5}, "Tl 6p": {"electrons_per_atom": 0.8, "centre_eV": null, "lower_mark_eV": null, "upper_mark_eV": -0.9}, "Bi 6s": {"electrons_per_atom": 2.0, "centre_eV": -9.46, "lower_mark_eV": -12.6, "upper_mark_eV": -3.5}, "Bi 6p": {"electrons_per_atom": 2.0, "centre_eV": null, "lower_mark_eV": null, "upper_mark_eV": -1.8}, "Br 4p": {"electrons_per_atom": 5.4, "centre_eV": -1.47, "lower_mark_eV": -3.4, "upper_mark_eV": -0.4}}, "shares_within_0.3_eV_of_the_valence_band_top_percent": {"Br 4p": 91, "Tl 6s": 4, "Bi 6s": 4, "Bi 6p": 1, "the rest": 1}, "shares_within_0.3_eV_of_the_conduction_band_bottom_percent": {"Bi 6p": 63, "Br 4p": 23, "Tl 6p": 3, "Bi 6s": 1, "the rest": 10}, "shares_of_the_highest_filled_state_percent": {"Br 4p": 85, "Tl 6s": 10, "Bi 6s": 3, "the rest": 1}, "shares_of_the_lowest_empty_state_percent": {"Bi 6p": 63, "Br 4p": 20, "Tl 6p": 5, "Bi 6s": 1, "the rest": 10}}, "structure": {"cell": {"a": 7.287, "b": 9.055, "c": 11.273, "alpha": 75.43, "beta": 72.51, "gamma": 73.86}, "sites": [["Tl", "2i", 0.0618, 0.1585, 0.1186], ["Bi", "2i", 0.3201, 0.633, 0.1568], ["Bi", "2i", 0.4342, 0.2555, 0.5231], ["Br", "2i", 0.0811, 0.2451, 0.804], ["Br", "2i", 0.1921, 0.346, 0.3545], ["Br", "2i", 0.2552, 0.482, 0.9843], ["Br", "2i", 0.2839, 0.9546, 0.6164], ["Br", "2i", 0.3323, 0.5476, 0.6458], ["Br", "2i", 0.2962, 0.8569, 0.3104], ["Br", "2i", 0.357, 0.8763, 0.9578]], "relaxed_in": "r²SCAN+rVV10", "starting_structure": "a guess, made by putting other elements into another crystal's structure, and relaxing or resizing it with learned potentials"}, "ground_state": {"method": "r²SCAN+rVV10", "program": "our DFT code", "energy_above_hull_meV_per_atom": 16, "magnetic_order": "none"}, "notes_on_the_results": {"notes": ["Part of Tl 6p lies far down, among the s bands, which pull its lower mark down to −14.2 eV, and can pull its centre too, which comes out at −4.26 eV, so neither is given as a value.", "Part of Bi 6p lies far down, among the s bands, which pull its lower mark down to −12.2 eV, and can pull its centre too, which comes out at −3.80 eV, so neither is given as a value.", "The remaining notes are on the crystal's structure and ground state.", "The crystal's relaxation moved far from the starting structure."]}, "run_times": {"this_property": ["Our DFT code, r²SCAN+rVV10 single point with density of states (20 atoms, 36 k-points, 336-point k-mesh for the density of states): 2.5 min on 16 vCPUs (Intel Xeon)."]}}